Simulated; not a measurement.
{"formula": "Ba2LaGeS5", "space_group": "Cmc2_1", "property": "plasma frequency and Fermi velocity", "method": {"name": "r²SCAN+rVV10", "program": "The DFT code and BoltzTraP2 26.3.1", "known_error": "In our tests on 28 metals, its plasma frequencies missed the measured ones by 13% in the median and were mostly too high, most of all in the magnets Fe and FeSn, at 1.7 and 2.6 times the measured."}, "notes": ["BoltzTraP2 interpolated the bands from 220 irreducible k-points. The sums over the Fermi surface are at 300 K, without spin–orbit coupling. The plasma frequency is Drude's, unscreened. All electrons are taken to have one mean free path λ, which isn't calculated. Correlations that make electrons heavier are left out."], "caution": "Some of these results are doubtful; see the notes after them.", "structure": {"cell": {"a": 4.377, "b": 17.887, "c": 12.665}, "sites": [["Ba", "4a", 0, 0.1155, 0], ["Ba", "4a", 0, 0.1262, 0.3505], ["La", "4a", 0, 0.1989, 0.656], ["Ge", "4a", 0, 0.4517, 0.2573], ["S", "4a", 0, 0.0319, 0.6864], ["S", "4a", 0, 0.2981, 0.0114], ["S", "4a", 0, 0.3249, 0.3133], ["S", "4a", 0, 0.3517, 0.6746], ["S", "4a", 0, 0.4954, 0.9177]], "relaxed_in": "r²SCAN+rVV10", "starting_structure": "a calculated one from the Alexandria database"}, "values": {"plasma_frequency_eV": 2.32, "rms_fermi_velocity_1e5_m_per_s": 12.1, "resistivity_times_mean_free_path_1e-16_ohm_m2": 109, "lowest_plasma_frequency_eV": 0.09, "highest_plasma_frequency_eV": 4.02, "resistivity_times_mean_free_path_along_best_axis_1e-16_ohm_m2": 36.6, "resistivity_times_mean_free_path_along_worst_axis_1e-16_ohm_m2": null}, "ground_state": {"method": "r²SCAN+rVV10", "program": "dft", "energy_above_hull_meV_per_atom": 69, "magnetic_order": "none"}, "notes_on_the_results": {"notes": ["The plasma frequency is 4.02 eV along a, 0.17 along c and 0.09 along b, with a root mean square of 2.32. On their own k-mesh, these sums have 0.039 states per eV and atom at the Fermi level.", "The resistivity times λ is 36.6 × 10⁻¹⁶ Ω m² along a, 20000 along c and 66000 along b, with a harmonic mean of 109. A product of over 999 isn't given as a value, since it is only rough, and the k-mesh's noise can make it far too low.", "A plasma frequency under 0.2 eV may be mostly the k-mesh's noise.", "Its free electrons move almost only along one direction. Such a metal often opens a gap by a Peierls distortion, which needs a larger cell or less symmetry than the relaxation allows."]}, "run_times": {"this_property": ["r²SCAN+rVV10 single point with band energies, 5 runs (18 atoms, 120 k-points): from 27 s (bands at 48 k-points) to 86 s (bands at 320 k-points) on 16 vCPUs (AMD EPYC), summing to 5.2 min.", "BoltzTraP2, band interpolation and Boltzmann transport, 3 runs (18 atoms, 2 bands): from 2 s (88 irreducible k-points) to 3 s (48 irreducible k-points) on 4 vCPUs, summing to 7 s.", "Together these used 84 vCPU-minutes."]}}